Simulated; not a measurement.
{"fragment": "CHCHCHCHCO", "formula": "C5H4O", "face": "Pt(111)", "about": "Part of a network of reactions for the thermal atomic layer deposition of Pt on itself. The slab was cut from the crystal at rev-vdW-DF2's lattice (a = 3.954 Å), and is 6.8 Å thick, with its lowest 50% of atoms held. In rev-vdW-DF2's tests of this slab with Cl, CO and an adatom, a finer k-mesh than the energies' moved an energy of adsorption by up to 0.02 eV (1.5%), a wider cell (where the site was the same) by 0.03 eV (1.7%), and more held layers by 0.04 eV (2.7%), where the percentages are of those energies' mean size.", "method": "Plane-wave PAW DFT. rev-vdW-DF2 made the structures and vibrations, from starts that learned potentials proposed, and r²SCAN+rVV10, optB88-vdW and RPBE are single points on those structures. optB88-vdW is close kin to rev-vdW-DF2, so their agreement shows little, and RPBE has no dispersion, so it binds large fragments too weakly. A star marks what is adsorbed. Each fragment is alone in its cell on a clean face, where a film that grows is crowded and rough. Energies are electronic, with no zero-point energy unless they say so. The slab is Pt76, with its lowest 38 atoms held, in a cell of 1.29 nm² by 22.5 Å, with a dipole correction. Its k-mesh is 2×2 shifted for structures and 3×3 shifted for energies, which are extrapolated from a Gaussian smearing of 0.2 eV. Each energy had a search for lower electronic states. rev-vdW-DF2's also tested for a magnet, and the other methods have spin only where it found one. Free molecules and solids were relaxed in rev-vdW-DF2 too, in cells and meshes of their own, and each method has one cutoff for them and the slab. Atoms count as bonded within 1.22 times the sum of their covalent radii plus 0.1 Å, and hollows of different stacking aren't told apart. Wavenumbers are with the slab held still, so by the reduced mass the stretch of a bond to one of its atoms is too low, by up to about half where that atom is much the lighter.", "search": "The learned potential PET-MAD relaxed 112 starts, which were made by docking it at random sites. It then tried 96 changes to the lowest. Another learned potential relaxed 144 more starts. DFT relaxed 5 of the proposed structures.", "known_errors": ["Against 9 binding energies of H, O and small molecules on Ru, Rh and Ir, derived from measurements, the mean absolute error was 0.33 eV (29% of the mean size) in rev-vdW-DF2, 0.49 (43%) in r²SCAN+rVV10, 0.33 (29%) in optB88-vdW and 0.29 (25%) in RPBE. In rev-vdW-DF2, all of them were too strong. RPBE's error is mostly that of NH₃ and two alkanes, which it binds too weakly or not at all. In rev-vdW-DF2, 7 differences between them of over 0.2 eV (0.61 on average) were 25% off, and 100% had the right sign. So rev-vdW-DF2 missed our pass mark (0.2 eV and 25%, with differences under 50% off and 85% right in sign). Trends between faces are barely tested. No measured case had a halogen, a precursor or a large ligand, or was on Mo or a compound.", "A random 75 early fragments were searched again, about three times as hard and from another seed. In rev-vdW-DF2 that found a state over 0.1 eV lower (3% of a mean formation energy) in 6 of them, by at most 0.8 eV. The larger ones among them had had about 50 to 65 starts on PET-MAD, where later ones have 112."], "first_starts_that_became_something_else_on_PET-MAD": {"cyclo[C(O)CHCHCHCH]*": 3, "CCHCHCHCO* + H*": 2, "CHCCHCHCO* + H*": 1, "CHCHCCHCO* + H*": 1, "others": 1}, "formation_energy_eV": {"reaction": "5 CH4(g) + H2O(g) → CHCHCHCHCO* + 9 H2(g)", "rev-vdW-DF2": 5.01, "r²SCAN+rVV10": 5.41, "optB88-vdW": 5.09, "RPBE": 7.11, "range": "2.10 eV, 37% of their mean size (0.40 eV without RPBE)", "signs": "agree"}, "in_rev-vdW-DF2": {"bonded": "C to 2 Pt; C to 1 Pt (×4)", "bonds_to_the_slab_Å": {"C1–Pt(s)": [2.0, 2.23], "C3–Pt(s)": [2.17], "C5–Pt(s)": [2.1], "C7–Pt(s)": [2.11], "C9–Pt(s)": [2.02]}, "own_bonds_Å": {"C1–C3": 1.43, "C3–C5": 1.49, "C5–C7": 1.5, "C7–C9": 1.5, "C9–O10": 1.2}, "bader_charge_e": -0.09, "bader_charges_e": {"C1": -0.15, "C3": -0.04, "C5": -0.02, "C7": -0.04, "C9": 0.94, "O10": -1.04}, "work_function_eV": {"clean": 5.95, "with_it": 5.45}, "d_band_centre_of_the_bonded_atoms_when_clean_eV": -2.18, "largest_move_of_a_slab_atom_Å": 0.18, "wavenumbers_cm-1": "69 161 238 251 289 348 402 456 498 543 553 615 637 780 825 878 926 966 976 1001 1121 1154 1206 1240 1346 1736 2925 2941 2964 2985", "poses_and_their_eV_above_it_on_the_structures_mesh": [["C to 2 Pt; C to 1 Pt (×4)", 0.0], ["C to 2 Pt; C to 1 Pt (×4)", 0.08], ["C to 2 Pt (×2); C to 1 Pt (×3); O to 1 Pt", 0.18], ["C to 2 Pt (×2); C to 1 Pt (×3); O to 1 Pt", 0.35], ["C to 1 Pt (×4)", 0.43]], "structure_Å": "C1 0.00 0.00 1.64; H2 -0.51 0.81 2.19; C3 -0.23 -1.33 2.10; H4 -1.00 -1.48 2.87; C5 0.78 -2.43 1.96; H6 1.69 -2.29 2.57; C7 0.16 -3.80 2.03; H8 -0.63 -3.94 2.79; C9 1.21 -4.88 2.08; O10 1.59 -5.52 3.01; Pt(s) -1.13 -1.19 0.13; Pt(s) 1.23 0.49 0.14; Pt(s) 1.52 -2.31 0.00; Pt(s) -0.74 -4.01 0.13; Pt(s) 1.84 -5.12 0.17"}, "run_times": ["a search for a fragment's poses with the learned potential PET-MAD (86 atoms): 536 s on 16 vCPUs (AMD EPYC).", "relaxations with a learned potential, and not DFT (86 atoms): 19 s on one shared H100.", "rev-vdW-DF2 relaxation of a slab, 6 runs (76 to 86 atoms): 80 to 203 s each on 16 vCPUs (AMD EPYC, Intel Xeon).", "rev-vdW-DF2 single point on a slab, with a search for lower electronic states, 3 runs (76 to 86 atoms): 46 to 482 s each on 16 vCPUs (AMD EPYC, Intel Xeon).", "r²SCAN+rVV10 single point on a slab, with a search for lower electronic states, 2 runs (76 to 86 atoms): 208 to 267 s each on 16 vCPUs (AMD EPYC, Intel Xeon).", "optB88-vdW single point on a slab, with a search for lower electronic states, 2 runs (76 to 86 atoms): 71 to 514 s each on 16 vCPUs (AMD EPYC, Intel Xeon).", "RPBE single point on a slab, with a search for lower electronic states, 2 runs (76 to 86 atoms): 78 to 134 s each on 16 vCPUs (AMD EPYC, Intel Xeon).", "rev-vdW-DF2 force constants of an adsorbate by finite differences in the DFT code, 2 runs (86 atoms): 871 to 1,130 s each on 16 vCPUs (AMD EPYC, Intel Xeon)."]}